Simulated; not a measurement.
{"formula": "CdTe", "space_group": "F-43m", "property": "a dopant's or impurity's charge states, levels and formation energy", "of": {"defect": "Si on Te's site"}, "series": ["Guests on Te's site in CdTe (F-43m)", "Si on Te's site in different crystals"], "results": {"r²SCAN+rVV10": {"method": {"name": "r²SCAN+rVV10 supercell at one k-point, searched from several starting structures in PBEsol, corrected for its size, and set against HSE06's band edges, with the energies of the states that are stable or nearly so from a larger supercell of 128 atoms at four k-points", "program": "VASP 6.6.1 for the supercells and the alignment of the band edges, and our DFT code for the host's permittivities, gap in HSE06 and competing phases, with our own scripts for the search, the relaxations and the size correction", "known_error": "As it's run here, against 16 measured levels of s and p elements on a site (12 in Si or Ge), this method was 0.09 eV off on average, or 7% of the gap (34% at worst), where guessing mid-gap is 31% off. That passed our mark. It gave no value for 2 more. The tests of the method as it's run here weren't blind: the calculation, and our rules for which values count, were refined after results on those cases had been seen, though nothing was fitted to them. Formation energies were checked only for 8 interstitial 3d metals in Si, and were 0.43 eV (16%) from measured ones on average, and mostly too low.", "formation_energies": "They are VASP's, all raised by 0.03 eV, which is our DFT code's difference from it on single points at a charge of −1, each with its own elements. That is because VASP's PAW files here are lighter."}, "values": {"host_band_gap_in_HSE06_eV": 1.57, "stable_charges": [2, 0, -1, -2], "further_charges_may_be_stable": true, "transition_levels": [{"charges": "+2/0", "above_valence_band_eV": 0.37, "below_conduction_band_eV": 1.21}, {"charges": "0/-1", "above_valence_band_eV": 0.55, "below_conduction_band_eV": 1.02}, {"charges": "-1/-2", "above_valence_band_eV": 1.15, "below_conduction_band_eV": 0.43}], "formation_energy_with_fermi_level_at_valence_band_top_eV": {"+4": 2.32, "+3": 2.35, "+2": 2.0, "+1": 2.46, "0": 2.74, "-1": 3.29, "-2": 4.44}, "formation_energy_with_fermi_level_in_mid_gap_eV": 2.5, "growth_for_these_energies": {"favours_the_defect": "most", "chemical_potentials_from_elements_at_0_K_eV": {"Si": 0.0, "Te": -1.03}, "in_equilibrium_with": ["elemental Cd", "elemental Si"]}, "unpaired_electrons": {"+2": 0, "0": null, "-1": 1, "-2": 0}, "capture_of_a_carrier": {"charge_before": 0, "captures": "electron", "zero_phonon_line_eV": 1.02, "relaxation_energy_eV": null, "mean_phonon_energy_meV": null, "huang_rhys_factor": null, "classical_barrier_to_nonradiative_capture_eV": null, "emission_peak_if_radiative_eV": null, "emission_width_at_300_K_eV": null}}, "bader_charges": {"method": "Bader's partition of r²SCAN+rVV10's density in our DFT code, on VASP's structures and spins, in units of e. They are usually much smaller than formal charges.", "by_the_cell's_charge": {"+2": {"guest": 0.31, "atom_that_it_replaces": -0.61, "nearest_neighbours": [{"element": "Cd", "count": 2, "mean_charge": 0.46, "in_the_perfect_crystal": 0.61}, {"element": "Te", "count": 2, "mean_charge": -0.57, "in_the_perfect_crystal": -0.61}]}, "0": {"guest": -0.1, "atom_that_it_replaces": -0.61, "nearest_neighbours": [{"element": "Cd", "count": 4, "mean_charge": 0.48, "in_the_perfect_crystal": 0.61}, {"element": "Te", "count": 1, "mean_charge": -0.56, "in_the_perfect_crystal": -0.61}]}, "−1": {"guest": -0.26, "atom_that_it_replaces": -0.61, "nearest_neighbours": [{"element": "Cd", "count": 4, "mean_charge": 0.44, "in_the_perfect_crystal": 0.61}]}, "−2": {"guest": -0.24, "atom_that_it_replaces": -0.61, "nearest_neighbours": [{"element": "Cd", "count": 4, "mean_charge": 0.37, "in_the_perfect_crystal": 0.61}]}}}, "second_code": {"method": "Our DFT code repeated the stable states in r²SCAN+rVV10 as single points on VASP's structures and spins, with its own PAW files and its own energies of the elements. It then searched each for a lower electronic state, with the spin free and the atoms held. The structures, the band edges, any change in a larger supercell and any hydrogen-like estimate are taken from the first calculation, so those aren't checked.", "levels_above_valence_band": {"(+2/0)": {"VASP_eV": 0.37, "dft_eV": 0.41, "difference_as_percent_of_the_gap": 2.2}, "(0/−1)": {"VASP_eV": 0.55, "dft_eV": 0.57, "difference_as_percent_of_the_gap": 1.1}, "(−1/−2)": {"VASP_eV": 1.15, "dft_eV": 1.15, "difference_as_percent_of_the_gap": 0.4}}, "formation_energy_from_the_elements_in_mid_gap": {"VASP_eV": 3.5, "dft_eV": 3.54, "difference_as_percent": 1.0}, "search_by_charge": {"+2": "It found no state more than 0.05 eV lower.", "0": "It found no state more than 0.05 eV lower.", "−1": "It found no state more than 0.05 eV lower.", "−2": "It found no state more than 0.05 eV lower."}}, "g0w0": {"method": "Our DFT code ran G₀W₀ from r²SCAN, without spin–orbit coupling, on the host's own cell, with a k-mesh of 4×4×4, and on the defect's closed shells, with the supercell's 54 sites and one k-point. A closed shell's quasiparticle gives the level with the atoms held, and our own code corrects that for the cell's size, taking its charge as a point. VASP's energy of the relaxation that follows is added where an electron leaves, and subtracted where one arrives. A level that takes several electrons at once is the mean of its steps. These levels weren't converged in the cell's size or checked against measurements, and a d or f level can depend strongly on the functional from which G₀W₀ starts.", "host's_gap_eV": 1.75, "levels": {"(+2/0)": {"r²SCAN+rVV10's_level_as_percent_of_HSE06's_gap": 23, "G₀W₀'s_level_above_its_valence_band_eV": 0.49, "as_percent_of_its_gap": 28, "steps": [{"from_charge": 2, "to_charge": 1, "G₀W₀'s_level_with_the_atoms_held_eV": 1.93, "r²SCAN+rVV10's_relaxation_energy_eV": 1.5, "change_in_a_larger_supercell_eV": 0.26}, {"from_charge": 0, "to_charge": 1, "G₀W₀'s_level_with_the_atoms_held_eV": 0.17, "r²SCAN+rVV10's_relaxation_energy_eV": 0.17, "change_in_a_larger_supercell_eV": -0.05}]}, "(0/−1)": {"r²SCAN+rVV10's_level_as_percent_of_HSE06's_gap": 35, "G₀W₀'s_level_above_its_valence_band_eV": 0.79, "as_percent_of_its_gap": 45, "steps": [{"from_charge": 0, "to_charge": -1, "G₀W₀'s_level_with_the_atoms_held_eV": 2.49, "r²SCAN+rVV10's_relaxation_energy_eV": 1.58, "change_in_a_larger_supercell_eV": -0.12, "doubt": "With the atoms held in the first supercell, the carrier may be mixed with its band, so this relaxation energy isn't settled, and the level is less sure."}]}, "(−1/−2)": {"r²SCAN+rVV10's_level_as_percent_of_HSE06's_gap": 73, "G₀W₀'s_level_above_its_valence_band_eV": 1.26, "as_percent_of_its_gap": 72, "steps": [{"from_charge": -2, "to_charge": -1, "G₀W₀'s_level_with_the_atoms_held_eV": 1.17, "r²SCAN+rVV10's_relaxation_energy_eV": 0.22, "change_in_a_larger_supercell_eV": -0.12}]}}}}, "HSE06": {"method": {"name": "HSE06 supercell at one k-point, with the atoms relaxed from where r²SCAN+rVV10 left them after a search in PBEsol, and corrected for its size, with r²SCAN+rVV10's changes of energy in a larger supercell of 128 atoms at four k-points", "program": "Our DFT code, after the semilocal runs in VASP 6.6.1, with our own scripts for the search, the relaxations and the size correction", "known_error": "As it's run here, against 18 measured levels of s and p elements on a site (13 in Si or Ge), this method was 0.08 eV off on average, or 9% of the gap (36% at worst), and mostly too high, where guessing mid-gap is 32% off. That passed our mark. The tests of the method as it's run here weren't blind: the calculation, and our rules for which values count, were refined after results on those cases had been seen, though nothing was fitted to them."}, "values": {"host_band_gap_eV": 1.57, "stable_charges": [2, 0, -1, -2], "transition_levels": [{"charges": "+2/0", "above_valence_band_eV": 0.49, "below_conduction_band_eV": 1.09}, {"charges": "0/-1", "above_valence_band_eV": 0.67, "below_conduction_band_eV": 0.91}, {"charges": "-1/-2", "above_valence_band_eV": 1.14, "below_conduction_band_eV": 0.43}]}}, "DD-RSH-CAM": {"method": {"name": "DD-RSH-CAM supercell at one k-point, with the atoms relaxed from where r²SCAN+rVV10 left them after a search in PBEsol, and corrected for its size, with r²SCAN+rVV10's changes of energy in a larger supercell of 128 atoms at four k-points", "program": "Our DFT code, after the semilocal runs in VASP 6.6.1, with our own scripts for the search, the relaxations and the size correction", "known_error": "As it's run here, against 16 measured levels of s and p elements on a site (13 in Si or Ge), this method was 0.10 eV off on average, or 10% of the gap (42% at worst), and mostly too high, where guessing mid-gap is 31% off. That passed our mark. It gave no value for 2 more. The tests of the method as it's run here weren't blind: the calculation, and our rules for which values count, were refined after results on those cases had been seen, though nothing was fitted to them."}, "values": {"host_band_gap_eV": 1.96, "stable_charges": [4, 2, 0, -1, -2], "further_charges_may_be_stable": true, "transition_levels": [{"charges": "+4/+2", "above_valence_band_eV": 0.12, "below_conduction_band_eV": 1.85}, {"charges": "+2/0", "above_valence_band_eV": 0.67, "below_conduction_band_eV": 1.3}, {"charges": "0/-1", "above_valence_band_eV": 0.89, "below_conduction_band_eV": 1.07}, {"charges": "-1/-2", "above_valence_band_eV": 1.38, "below_conduction_band_eV": 0.58}], "capture_of_a_carrier": {"charge_before": 0, "captures": "electron", "zero_phonon_line_eV": 1.07, "relaxation_energy_eV": null, "mean_phonon_energy_meV": null, "huang_rhys_factor": null, "classical_barrier_to_nonradiative_capture_eV": null, "emission_peak_if_radiative_eV": null, "emission_width_at_300_K_eV": null}}}}, "agreement": "The functionals r²SCAN+rVV10, HSE06 and DD-RSH-CAM agree that this defect can turn positive (a donor level) or negative (an acceptor level), but not on its charges: in r²SCAN+rVV10 and HSE06 it is stable at a charge of +2, 0, −1 and −2; in DD-RSH-CAM at +4, +2, 0, −1 and −2. A level counts here however deep it is, and needn't dope the crystal. Further charges may be stable in r²SCAN+rVV10 and DD-RSH-CAM. Of the levels that can be compared, (+2/0) differs most: r²SCAN+rVV10, HSE06 and DD-RSH-CAM put it 24%, 31% and 34% of the way up their gaps, and differ by 10% of the gap. These results aren't independent: the hybrids start from r²SCAN+rVV10's structures and spins, or from each other's, and try no other charge, and r²SCAN+rVV10 takes HSE06's band edges.", "formation_energy_from_the_elements_in_mid_gap": {"about": "The guest comes from its element at 0 K, and any atom that it replaces returns to its own, so no compound limits their chemical potentials. The Fermi level is in the middle of HSE06's gap, and each method has its own lowest charge there. The elements have r²SCAN's structures and magnetic orders in each method, but for weak moments and moves worth under 0.05 eV, and any change that r²SCAN found in a larger supercell is added in each. Unless it's noted otherwise, the r²SCAN and rev-vdW-DF2 values are VASP's, shifted by our DFT code's difference from it on single points in r²SCAN. The HSE06 value comes from the same code and supercells as its levels, with no dispersion forces. The rev-vdW-DF2 value comes from single points in VASP on r²SCAN's structures and spins, at each charge within 0.5 eV of the lowest in r²SCAN. HSE06's and rev-vdW-DF2's formation energies haven't been checked against measurements.", "r²SCAN+rVV10": {"program": "VASP, shifted towards our DFT code", "charge": -1, "energy_eV": 3.54}, "HSE06": {"program": "our DFT code", "charge": -1, "energy_eV": 3.73, "by_charge_with_fermi_level_at_valence_band_top_eV": {"+2": 2.88, "0": 3.85, "−1": 4.52, "−2": 5.67}}, "rev-vdW-DF2": {"program": "VASP, shifted towards our DFT code", "charge": -1, "energy_eV": 3.06}, "agreement": {"on_the_sign": "they agree", "spread_eV": 0.67, "spread_as_percent_of_the_mean_size": 19}}, "explaining_quantities": {"about": "These are for the first supercell, and the charges that came out stable, except those whose energy is only an estimate. Each functional relaxes from the last one's structure, and stops once it's predicted to gain under 8 meV more (16 in r²SCAN, after its first step), so distances may be a few hundredths of an Å off its own minimum, or still the last one's. One k-point can split bonds that should be equal, by as much as 6% for a soft centre in a narrow gap, and so a splitting of that size doesn't show a real distortion. A guest's move off its site may be false too. Orbitals are Kohn–Sham ones at the supercell's one k-point, which misses the band edges, and count from that functional's own valence-band top with no correction for the cell's charge, so they aren't transition levels. The nearest atoms needn't all be bonded.", "host_band_edges_on_r²SCAN+rVV10's_structure_with_the_mean_potentials_aligned": {"r²SCAN+rVV10": {"valence_band_top_eV": 0.0, "conduction_band_bottom_eV": 1.17}, "HSE06": {"valence_band_top_eV": -0.25, "conduction_band_bottom_eV": 1.32}}, "host_static_permittivity_in_r²SCAN_principal_values": [10.4, 10.4, 10.4], "r²SCAN+rVV10": {"moments_and_shares": "within VASP's atomic spheres", "nearest_atoms_of_the_replaced_atom_Å": {"Cd": [2.81, 2.82, 2.83, 2.83]}, "by_charge": {"+2": {"nearest_atoms_Å": {"Cd": [2.45, 2.68], "Te": [2.66, 2.67]}, "guest_off_its_site_Å": 2.11, "largest_move_of_a_host_atom_Å": 1.42, "the_cell's_moment_μB": 0, "highest_filled_orbital": {"eV": -0.15, "percent_on_the_guest": 1}, "lowest_empty_orbital": {"eV": 1.73, "percent_on_the_guest": 17}}, "0": {"is_settled": false, "nearest_atoms_Å": {"Cd": [2.54, 2.55, 2.76, 2.79], "Te": [2.71]}, "guest_off_its_site_Å": 0.79, "largest_move_of_a_host_atom_Å": 1.28, "the_cell's_moment_μB": 0, "highest_filled_orbital": {"eV": 0.12, "percent_on_the_guest": 17}, "lowest_empty_orbital": {"eV": 1.79, "percent_on_the_guest": 9}}, "-1": {"no_atom_moved_in_this_functional": true, "nearest_atoms_Å": {"Cd": [2.51, 2.51, 2.58, 2.59]}, "guest_off_its_site_Å": 0.08, "largest_move_of_a_host_atom_Å": 0.34, "the_cell's_moment_μB": 1, "moment_on_the_guest_μB": 0.16, "highest_filled_orbital": {"eV": 0.15, "percent_on_the_guest": 21}, "lowest_empty_orbital": {"eV": 0.77, "percent_on_the_guest": 23}}, "-2": {"no_atom_moved_in_this_functional": true, "nearest_atoms_Å": {"Cd": [2.48, 2.49, 2.49, 2.49]}, "guest_off_its_site_Å": 0.03, "largest_move_of_a_host_atom_Å": 0.35, "the_cell's_moment_μB": 0, "highest_filled_orbital": {"eV": 0.58, "percent_on_the_guest": 21}, "lowest_empty_orbital": {"eV": 2.2, "percent_on_the_guest": 1}}}}, "HSE06": {"moments_and_shares": "Hirshfeld's and Voronoi's, in our DFT code", "nearest_atoms_of_the_replaced_atom_Å": {"Cd": [2.81, 2.82, 2.83, 2.83]}, "by_charge": {"+2": {"nearest_atoms_Å": {"Cd": [2.46, 2.7], "Te": [2.65, 2.65]}, "guest_off_its_site_Å": 2.12, "largest_move_of_a_host_atom_Å": 1.43, "the_cell's_moment_μB": 0, "highest_filled_orbital": {"eV": -0.17, "percent_on_the_guest": 3}, "lowest_empty_orbital": {"eV": 2.23, "percent_on_the_guest": 16}}, "0": {"nearest_atoms_Å": {"Cd": [2.55, 2.56, 2.77, 2.79], "Te": [2.68]}, "guest_off_its_site_Å": 0.78, "largest_move_of_a_host_atom_Å": 1.3, "the_cell's_moment_μB": 0, "highest_filled_orbital": {"eV": 0.14, "percent_on_the_guest": 24}, "lowest_empty_orbital": {"eV": 2.26, "percent_on_the_guest": 11}}, "-1": {"nearest_atoms_Å": {"Cd": [2.52, 2.52, 2.61, 2.62]}, "guest_off_its_site_Å": 0.1, "largest_move_of_a_host_atom_Å": 0.35, "the_cell's_moment_μB": 1, "moment_on_the_guest_μB": 0.4, "highest_filled_orbital": {"eV": 0.19, "percent_on_the_guest": 29}, "lowest_empty_orbital": {"eV": 1.21, "percent_on_the_guest": 34}}, "-2": {"nearest_atoms_Å": {"Cd": [2.49, 2.49, 2.49, 2.49]}, "guest_off_its_site_Å": 0.03, "largest_move_of_a_host_atom_Å": 0.34, "the_cell's_moment_μB": 0, "highest_filled_orbital": {"eV": 0.59, "percent_on_the_guest": 29}, "lowest_empty_orbital": {"eV": 2.65, "percent_on_the_guest": 1}}}}, "DD-RSH-CAM": {"moments_and_shares": "Hirshfeld's and Voronoi's, in our DFT code", "nearest_atoms_of_the_replaced_atom_Å": {"Cd": [2.81, 2.82, 2.83, 2.83]}, "by_charge": {"+4": {"nearest_atoms_Å": {"Te": [2.68, 2.72, 2.72], "Cd": [3.54]}, "guest_off_its_site_Å": 2.67, "largest_move_of_a_host_atom_Å": 0.64, "the_cell's_moment_μB": 0, "highest_filled_orbital": {"eV": -0.21, "percent_on_the_guest": 0}, "lowest_empty_orbital": {"eV": 1.59, "percent_on_the_guest": 31}}, "+2": {"nearest_atoms_Å": {"Cd": [2.47, 2.7], "Te": [2.64, 2.64]}, "guest_off_its_site_Å": 2.12, "largest_move_of_a_host_atom_Å": 1.45, "the_cell's_moment_μB": 0, "highest_filled_orbital": {"eV": -0.15, "percent_on_the_guest": 6}, "lowest_empty_orbital": {"eV": 2.56, "percent_on_the_guest": 16}}, "0": {"nearest_atoms_Å": {"Cd": [2.56, 2.57, 2.78, 2.8], "Te": [2.68]}, "guest_off_its_site_Å": 0.8, "largest_move_of_a_host_atom_Å": 1.29, "the_cell's_moment_μB": 0, "highest_filled_orbital": {"eV": 0.21, "percent_on_the_guest": 27}, "lowest_empty_orbital": {"eV": 2.61, "percent_on_the_guest": 12}}, "-1": {"nearest_atoms_Å": {"Cd": [2.53, 2.53, 2.62, 2.63]}, "guest_off_its_site_Å": 0.11, "largest_move_of_a_host_atom_Å": 0.35, "the_cell's_moment_μB": 1, "moment_on_the_guest_μB": 0.41, "highest_filled_orbital": {"eV": 0.27, "percent_on_the_guest": 31}, "lowest_empty_orbital": {"eV": 1.57, "percent_on_the_guest": 36}}, "-2": {"nearest_atoms_Å": {"Cd": [2.5, 2.5, 2.5, 2.5]}, "guest_off_its_site_Å": 0.03, "largest_move_of_a_host_atom_Å": 0.34, "the_cell's_moment_μB": 0, "highest_filled_orbital": {"eV": 0.68, "percent_on_the_guest": 31}, "lowest_empty_orbital": {"eV": 3.04, "percent_on_the_guest": 1}}}}}, "structure": {"host": {"relaxed_in": "r²SCAN+rVV10", "relaxed_by": "our DFT code", "cell": {"a": 6.517}, "sites": [["Cd", "4a", 0, 0, 0], ["Te", "4c", 0.25, 0.25, 0.25]], "starting_structure": "a measured one from the Crystallography Open Database"}, "defect_in_r²SCAN+rVV10": {"supercell_vectors_Å": [[9.775, 0.0, -9.775], [0.0, 9.775, -9.775], [9.775, 9.775, 0.0]], "the_16_nearest_atoms_from_the_guest_by_charge_Å": {"+2": [["Cd", -1.38, 1.35, -1.52], ["Te", -2.2, -0.67, 1.34], ["Te", 0.67, 2.25, 1.27], ["Cd", 1.92, -1.87, 0.1], ["Cd", -0.84, -2.37, 3.16], ["Cd", 2.4, 0.95, 3.12], ["Te", 0.72, -4.01, 1.5], ["Te", 4.04, -0.65, 1.48], ["Cd", -4.03, -2.25, -0.25], ["Cd", 2.32, 4.09, -0.27], ["Te", 0.81, -0.73, 4.72], ["Cd", -1.26, -2.71, -3.99], ["Te", -2.43, -3.96, -1.83], ["Te", -3.12, 3.22, -2.23], ["Cd", 2.78, 1.29, -3.98], ["Cd", -4.0, 1.04, 2.88]], "0, not settled": [["Cd", 1.15, -1.97, 1.13], ["Cd", -1.95, 1.15, 1.16], ["Te", 1.89, 1.91, -0.37], ["Cd", -1.4, -1.38, -1.94], ["Cd", 0.63, 0.64, -2.64], ["Te", 2.78, -0.58, 3.04], ["Te", -0.6, 2.82, 3.06], ["Cd", 4.17, 0.97, 1.15], ["Cd", 0.92, 4.19, 1.15], ["Te", -3.25, -3.24, -0.42], ["Te", -3.69, 2.8, -0.38], ["Te", -0.41, -3.67, 2.84], ["Te", 2.81, -3.71, -0.4], ["Te", -3.71, -0.37, 2.85], ["Cd", 1.15, 1.17, 4.54], ["Te", 2.78, -0.61, -3.91]], "-1": [["Cd", 1.44, -1.42, 1.49], ["Cd", -1.46, -1.42, -1.47], ["Cd", 1.37, 1.68, -1.4], ["Cd", -1.4, 1.67, 1.41], ["Te", 3.19, 0.14, -3.18], ["Te", -3.19, 0.13, 3.19], ["Te", 3.25, -3.17, 0.04], ["Te", -3.25, -3.18, -0.03], ["Te", -0.02, -3.18, -3.25], ["Te", -3.22, 0.03, -3.22], ["Te", 3.22, 0.02, 3.22], ["Te", 0.02, -3.18, 3.27], ["Te", 3.24, 3.32, -0.02], ["Te", 0.0, 3.32, 3.24], ["Te", -3.24, 3.33, 0.0], ["Te", 0.0, 3.35, -3.25]], "-2": [["Cd", 1.44, 1.41, -1.45], ["Cd", 1.42, -1.47, 1.42], ["Cd", -1.46, 1.4, 1.44], ["Cd", -1.42, -1.46, -1.42], ["Te", -0.06, 3.19, 3.22], ["Te", 3.21, -0.09, 3.21], ["Te", 3.23, 3.2, -0.05], ["Te", 0.04, 3.2, -3.23], ["Te", -3.22, -0.08, -3.22], ["Te", -3.24, 3.21, 0.04], ["Te", 3.24, -0.01, -3.25], ["Te", 0.02, -3.26, 3.24], ["Te", 3.23, -3.27, 0.02], ["Te", -0.03, -3.27, -3.24], ["Te", -3.24, -3.26, -0.03], ["Te", -3.26, -0.01, 3.25]]}}}, "notes": {"on all the methods": ["Charges from +4 to −2 were calculated, in a supercell of 54 atoms whose images lie 13.8 Å apart. There, at one mean-value k-point, away from Γ, VASP relaxed 112 defect structures with PBEsol, and then, with r²SCAN+rVV10, the best at each charge that the defect held. A relaxation stops, often at its first step in the second functional, once it is predicted to gain under 4 meV more in the first or 8 meV in the second (16 after its first step), and that gain is counted. One that runs out of steps may have up to 50 meV left. The size correction (after Kumagai and Oba) uses a static permittivity of 10.4. Of the structures in PBEsol, 68 began from random distortions, at charges of +4, +3, +2, +1, 0, −1 and −2, and nine of these came to no usable end. Where PBEsol left other forms near the best there, the lowest few were relaxed in r²SCAN+rVV10 too. Last, ten in PBEsol began from the best structure of a nearby charge. That stage, with its finds carried to nearby charges, lowered the first supercell's own state by 0.10 eV at +3 and 0.19 eV at +2. Since the first supercell's size can decide between close structures, four more of them, at charges of +1 and 0, were relaxed in r²SCAN+rVV10 in a larger one too. No clearly lower state came of that.", "Only the nearest neighbours are listed, so longer bonds may be left out.", "Every value leaves out spin–orbit coupling, which in r²SCAN+rVV10 narrows the host's gap by 0.26 eV (22%).", "The host was relaxed with its symmetry kept. On a coarser k-mesh that both codes took, VASP's gap with the supercell's PAW files differs from our DFT code's in HSE06 by −0.092 eV (−5.8%), and in DD-RSH-CAM by −0.060 eV (−3.1%). The conduction-band bottom is set by our DFT code's gap, so depths below it from VASP's cells would change by as much against VASP's own.", "DD-RSH-CAM's share of exact exchange comes from the electronic permittivity in r²SCAN, and wasn't made self-consistent. Fitted to the screening in the random-phase approximation on r²SCAN's bands, its inverse range is 1.14 Å⁻¹.", "The search can still miss a lower structure. In 91 settled defects of a random sample, twelve further random starting structures at each charge that they held lowered the least energy at some Fermi level by over 0.1 eV in 11, in r²SCAN's first supercell. The median of those falls was 0.4 eV (17% of the gap), and the largest 1.9 eV. Counting unstable charges too, 27 of 424 states fell by over 0.1 eV. This record's values include no such further random structures.", "At a charge of +3 and +2, the stage with random starts replaced the search's earlier state, for a gain of under 0.5 eV. That earlier state didn't go on to any larger supercell or hybrid, where it could be the lower. ", "To scale any error here, 0.1 eV is 6.3% of this crystal's gap in HSE06. The tests and other runs of ours that the methods' notes cite mostly used earlier builds of the programs."], "on r²SCAN+rVV10": ["Aligned by the mean electrostatic potential, HSE06's valence-band top lies 0.25 eV below r²SCAN+rVV10's, and its conduction-band bottom 0.15 eV above r²SCAN+rVV10's, whose gap is 1.17 eV with the supercell's settings. Unless it is said below, a deep level stays put while those edges move, so its depth changes by that edge's shift.", "With r²SCAN+rVV10, VASP also relaxed the states that are stable or nearly so in a larger supercell, of 128 atoms whose images lie 18.4 Å apart, and corrected them likewise. That changed their energies by +0.03 eV at +2, +0.29 eV at +1, +0.24 eV at 0, +0.12 eV at −1 and −0.01 eV at −2. In that cell they and the perfect crystal were last relaxed with four k-points in place of one, which by itself changed their energies by up to 0.05 eV. The results include those changes, while the structures and the relaxation that follows a capture are the first cell's. Any other charge takes the change of the nearest one that was repeated. Counting from the valence-band top, the first cell alone gave (+2/+1) at 0.21 eV; (+1/0) at 0.33 eV; (0/−1) at 0.67 eV; (−1/−2) at 1.27 eV. A still larger cell might move (+2/0), (0/−1), (−1/−2) and the formation energy by up to as much again, either way.", "The level (+2/0) takes more than one electron at once, but there the charge +1 lies 0.09 eV higher, so near that a negative U isn't shown.", "At a charge of −2, it has 4 Cd at 2.49 Å, where Te had 4 Cd at 2.82 Å. At a charge of −1, with one unpaired electron and 31% of the atoms' spin on one Si, it has 4 Cd at 2.51 to 2.59 Å, where Te had 4 Cd at 2.82 Å. At a charge of 0, it has 4 Cd at 2.54 to 2.79 Å and 1 Te at 2.71 Å, where Te had 4 Cd at 2.82 Å, and lies 0.8 Å off the site, and one Te atom has moved 1.3 Å towards the defect's site. At a charge of +2, it has 2 Cd at 2.45 to 2.68 Å and 2 Te at 2.66 Å, where Te had 4 Cd at 2.82 Å (of which 2 Cd are now 4.99 to 5.02 Å away), and lies 2.1 Å off the site, and one Cd atom has moved 1.4 Å off its site.", "At a charge of +4 it or the atoms near it can rearrange, but the best such structure that was found misses being stable by 0.32 eV where it comes nearest: it has 3 Te at 2.73 to 2.76 Å, where Te had 4 Cd at 2.82 Å (of which 4 Cd are now 3.53 to 6.06 Å away), and lies 2.6 Å off the site.", "At a charge of 0 the defect can capture an electron from the conduction-band bottom, which frees 1.02 eV. The atoms then move, by 27.1 amu^½ Å in mass-weighted distance. Any error in HSE06's gap passes into these energies. With the atoms held, the captured electron's level lies near its band as the supercell's own run has that, which needn't be at the edge from which these energies count. So it may be mixed with that band's states, which would weaken the forces, and the relaxation energy, the phonons' energy, the Huang–Rhys factor, the barrier and any emission aren't settled. In our tests of an earlier version of this method in GaN, emission peaks were 0.15 to 0.9 eV too low, or 4 to 26% of its gap. This capture's relaxation rests on one k-point in the first supercell, and has no usable check on more. ", "The spin isn't settled, since in the first supercell, with two unpaired electrons the charge of 0 lies only about 0.05 eV higher than with none.", "These further numbers aren't settled. At a charge of −1 the search for a trapped hole found one that is bound by 1.30 eV, but only 24% of it lies on its leading atom. The distortion that traps the hole costs 0.24 eV, so that its light would peak at 0.03 eV.", "The size correction reaches 1.7 eV in the first supercell, so the energy at a charge of +4 is less sure.", "The chemical potentials rest on energies at 0 K in r²SCAN+rVV10, by our DFT code, of the elements, the host and any competing phases, each relaxed within its symmetry and searched for lower magnetic states in small cells. Those phases were picked from lists of known and predicted crystals by earlier calculations and learned potentials' estimates, so one may have been missed. Unmeasured cells that seem to be only the host with a little of the guest weren't counted.", "At a charge of +2 it has moved so far that it is really an interstitial beside a vacancy."], "on HSE06": ["Our DFT code then relaxed the perfect cell and eight of the defect's structures in HSE06, on the same lattice but without dispersion forces. The perfect cell's atoms hardly moved. The valence-band top is the perfect cell's highest level, moved by HSE06's step from its k-point to the true top, and the gap of 1.6 eV is HSE06's by our DFT code.", "At each structure's end our DFT code searched for a lower electronic state, with the net spin free. The atoms were held in that search, so it can miss a state that is lower only once they have moved. For the states that count it found none more than 0.03 eV lower.", "With r²SCAN+rVV10, VASP also relaxed the states that are stable or nearly so in a larger supercell, of 128 atoms whose images lie 18.4 Å apart, and corrected them likewise. That changed their energies by +0.03 eV at +2, +0.29 eV at +1, +0.24 eV at 0, +0.12 eV at −1 and −0.01 eV at −2. In that cell they and the perfect crystal were last relaxed with four k-points in place of one, which by itself changed their energies by up to 0.05 eV. HSE06 wasn't run in that cell, and its energies at those charges are given the same changes. A still larger cell might move a level by up to as much again, either way. Any other charge takes the change of the nearest one that was repeated.", "As the Fermi level rises through the gap, the defect's charge goes from +2 to 0, then −1, then −2. (+2/0) lies 0.49 eV above the valence-band top and 1.09 eV below the conduction-band bottom. It takes more than one electron at once (negative U), and there the charge +1 lies 0.25 eV higher. (0/−1) lies 0.67 eV above the valence-band top and 0.91 eV below the conduction-band bottom. (−1/−2) lies 1.14 eV above the valence-band top and 0.43 eV below the conduction-band bottom.", "Counting from the valence-band top, the study from r²SCAN+rVV10's energies, in the same gap, has (+2/0) at 0.37 eV; (0/−1) at 0.55 eV; (−1/−2) at 1.15 eV.", "At a charge of −2, it has 4 Cd at 2.49 Å, where Te had 4 Cd at 2.82 Å. At a charge of −1, with one unpaired electron and 39% of the atoms' spin on one Si, it has 4 Cd at 2.52 to 2.62 Å, where Te had 4 Cd at 2.82 Å. At a charge of 0, it has 4 Cd at 2.55 to 2.79 Å and 1 Te at 2.68 Å, where Te had 4 Cd at 2.82 Å, and lies 0.8 Å off the site, and one Te atom has moved 1.3 Å towards the defect's site. At a charge of +2, it has 2 Cd at 2.46 to 2.70 Å and 2 Te at 2.65 Å, where Te had 4 Cd at 2.82 Å (of which 2 Cd are now 4.99 to 5.02 Å away), and lies 2.1 Å off the site, and one Cd atom has moved 1.4 Å off its site.", "At a charge of +4 it can rearrange, but the best such structure that was found misses being stable by 0.09 eV where it comes nearest: it has 3 Te at 2.69 to 2.73 Å, where Te had 4 Cd at 2.82 Å (of which 4 Cd are now 3.55 to 6.08 Å away), and lies 2.7 Å off the site.", "The defect's own relaxation in HSE06 gained 0.02 eV at +4, 0.02 eV at +3, 0.01 eV at +2, 0.03 eV at +1, 0.01 eV at 0, 0.01 eV at −1 and 0.00 eV at −2.", "The following capture's numbers are only for information, and aren't settled, since one of its two states isn't counted as stable. At a charge of +2 the defect can capture an electron from the conduction-band bottom, which frees 0.84 eV. The atoms then rearrange, by 37.8 amu^½ Å in mass-weighted distance, and give 1.36 eV to phonons, which is more than that, so it gives off no light. Of that relaxation, 0.08 eV is the correction for the cell's size, mostly for the ions' polarisation beyond it. The motion and its forces are only those within the cell. An atom moves by 1.5 Å or more, even to the nearest copy of the final structure. Any error in HSE06's gap passes into these energies. So this capture's relaxation probably includes a step from one well to another, which one pair of parabolas doesn't describe, and no phonon energy, Huang–Rhys factor, barrier or width is given. This capture is at the level (+2/+1), 0.74 eV above the valence-band top and 0.84 eV below the conduction-band bottom. That isn't among the levels above, since the state at a charge of +1 misses being stable by 0.25 eV where it comes nearest. In that state, with one unpaired electron and 38% of the atoms' spin on one Si, it has 4 Cd at 2.63 to 2.83 Å and 1 Te at 2.63 Å, where Te had 4 Cd at 2.82 Å, and lies 0.8 Å off the site, and one Te atom has moved 1.3 Å towards the defect's site.", "At a charge of +2 it has moved so far that it is really an interstitial beside a vacancy."], "on DD-RSH-CAM": ["Our DFT code then relaxed the perfect cell and eight of the defect's structures in DD-RSH-CAM, on the same lattice but without dispersion forces. The perfect cell's atoms hardly moved. The valence-band top is the perfect cell's highest level, moved by DD-RSH-CAM's step from its k-point to the true top, and the gap of 2.0 eV is DD-RSH-CAM's by our DFT code. DD-RSH-CAM's share of exact exchange falls from 100% at short range to 13% at long range, which is the inverse of the crystal's electronic permittivity, and is half way between at 0.4 Å.", "At each structure's end our DFT code searched for a lower electronic state, with the net spin free. The atoms were held in that search, so it can miss a state that is lower only once they have moved. For the states that count it found none more than 0.03 eV lower.", "With r²SCAN+rVV10, VASP also relaxed the states that are stable or nearly so in a larger supercell, of 128 atoms whose images lie 18.4 Å apart, and corrected them likewise. That changed their energies by +0.03 eV at +2, +0.29 eV at +1, +0.24 eV at 0, +0.12 eV at −1 and −0.01 eV at −2. In that cell they and the perfect crystal were last relaxed with four k-points in place of one, which by itself changed their energies by up to 0.05 eV. DD-RSH-CAM wasn't run in that cell, and its energies at those charges are given the same changes. A still larger cell might move a level by up to as much again, either way. Any other charge takes the change of the nearest one that was repeated.", "As the Fermi level rises through the gap, the defect's charge goes from +4 to +2, then 0, then −1, then −2. (+4/+2) lies 0.12 eV above the valence-band top and 1.85 eV below the conduction-band bottom. It takes more than one electron at once (negative U), and there the charge +3 lies 0.25 eV higher. (+2/0) lies 0.67 eV above the valence-band top and 1.30 eV below the conduction-band bottom. It takes more than one electron at once (negative U), and there the charge +1 lies 0.21 eV higher. (0/−1) lies 0.89 eV above the valence-band top and 1.07 eV below the conduction-band bottom. (−1/−2) lies 1.38 eV above the valence-band top and 0.58 eV below the conduction-band bottom.", "Counting from the valence-band top, the study from r²SCAN+rVV10's energies, in HSE06's gap of 1.6 eV, has (+2/0) at 0.37 eV; (0/−1) at 0.55 eV; (−1/−2) at 1.15 eV. That puts (+2/0) 1.20 eV, (0/−1) 1.02 eV and (−1/−2) 0.43 eV below HSE06's conduction-band bottom.", "At a charge of −2, it has 4 Cd at 2.50 Å, where Te had 4 Cd at 2.82 Å. At a charge of −1, with one unpaired electron and 41% of the atoms' spin on one Si, it has 4 Cd at 2.53 to 2.63 Å, where Te had 4 Cd at 2.82 Å. At a charge of 0, it has 4 Cd at 2.56 to 2.80 Å and 1 Te at 2.68 Å, where Te had 4 Cd at 2.82 Å, and lies 0.8 Å off the site, and one Te atom has moved 1.3 Å towards the defect's site. At a charge of +2, it has 2 Cd at 2.47 to 2.70 Å and 2 Te at 2.64 Å, where Te had 4 Cd at 2.82 Å (of which 2 Cd are now 4.97 to 5.00 Å away), and lies 2.1 Å off the site, and one Cd atom has moved 1.5 Å off its site. At a charge of +4, it has 3 Te at 2.68 to 2.72 Å, where Te had 4 Cd at 2.82 Å (of which 4 Cd are now 3.54 to 6.05 Å away), and lies 2.7 Å off the site.", "The defect's own relaxation in DD-RSH-CAM gained 0.02 eV at +4, 0.02 eV at +3, 0.02 eV at +2, 0.05 eV at +1, 0.02 eV at 0, 0.02 eV at −1 and 0.01 eV at −2.", "At a charge of 0 the defect can capture an electron from the conduction-band bottom, which frees 1.07 eV. The atoms then move, by 27.4 amu^½ Å in mass-weighted distance. Any error in DD-RSH-CAM's gap passes into these energies. With the atoms held, the captured electron's level lies near its band as the supercell's own run has that, which needn't be at the edge from which these energies count. So it may be mixed with that band's states, which would weaken the forces, and the relaxation energy, the phonons' energy, the Huang–Rhys factor, the barrier and any emission aren't settled. This hybrid's light, as it's calculated here, wasn't checked against measurement. This capture's relaxation rests on one k-point in the first supercell, and has no usable check on more. ", "That near the valence-band top, and at so high a charge, (+4/+2) may not lie in the gap at all, given the error of the correction for the cell's size.", "No charge more positive than +4 was calculated, though it may reach one, so a level may be missing, and the formation energy too high.", "At a charge of +2 and +4 it has moved so far that it is really an interstitial beside a vacancy."]}, "run_times": ["HSE06 single point, with a search for lower states, in our DFT code, 2 runs (54 atoms): 442 to 1,263 s each on 8 vCPUs (AMD EPYC, Intel Xeon).", "HSE06 relaxation, with a search for lower states, in our DFT code, 10 runs (54 atoms): 151 to 2,198 s each on 8 vCPUs (AMD EPYC, Intel Xeon).", "HSE06 band edges of the host in our DFT code (2 atoms): 4 s on 16 vCPUs (AMD EPYC).", "DD-RSH-CAM single point, with a search for lower states, in our DFT code, 2 runs (54 atoms): 529 to 744 s each on 8 vCPUs (AMD EPYC, Intel Xeon).", "DD-RSH-CAM relaxation, with a search for lower states, in our DFT code, 10 runs (54 atoms): 184 to 1,755 s each on 8 vCPUs (AMD EPYC, Intel Xeon).", "DD-RSH-CAM band edges of the host in our DFT code (2 atoms): 7 s on 16 vCPUs (AMD EPYC).", "HSE06 single point of a reference in our DFT code, 2 runs (2 to 3 atoms): 7 to 22 s each on 8 vCPUs (AMD EPYC).", "r²SCAN+rVV10 single point, with a search for lower states, in our DFT code, 5 runs (54 atoms): 55 to 90 s each on 8 vCPUs (AMD EPYC).", "r²SCAN+rVV10 single point of a reference in our DFT code, 2 runs (2 to 3 atoms): 3 to 12 s each on 8 vCPUs (AMD EPYC).", "G₀W₀ of the host in our DFT code (2 atoms): 11 s on 16 vCPUs (AMD EPYC).", "G₀W₀ of a doped supercell in our DFT code, 3 runs (54 atoms): 110 to 453 s each on 16 vCPUs (AMD EPYC, Intel Xeon)."]}